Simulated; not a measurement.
{"formula": "MgSiO3", "space_group": "Pnma", "property": "point defect", "of": {"defect": "F on O's site", "site": ["O", "4c", 0.466, 0.25, 0.6034]}, "method": {"name": "r²SCAN supercell at one k-point, searched from several starting structures in PBEsol, corrected for its size, and set against HSE06's band edges", "program": "VASP 6.6.1, with our DFT code for the band edges and the permittivity, and pydefect 0.10.1 for the correction"}, "notes": ["Charges from +1 to −1 were calculated, in a supercell of 80 atoms whose images lie 9.5 Å apart. There, at one mean-value k-point, away from Γ, VASP relaxed twelve defect structures with PBEsol, and then, with r²SCAN, the best at each charge that the defect held. A relaxation stops, often at its first step in the second functional, once it is predicted to gain under 4 meV more in the first or 8 meV in the second, and that gain is counted. One that runs out of steps may have up to 50 meV left. The size correction (after Kumagai and Oba) uses a static permittivity of 13 to 24 by axis. Of two sites it is on the one that is lowest at a charge of +1, by 0.00 eV in PBEsol. Its other charges were started only there, and on another site its levels may differ.", "The remaining notes are on the crystal's structure and ground state.", "The measured crystal that matches it was made under high pressure, and may be only metastable at normal pressure.", "A real form can lie above another if it is made at high pressure or temperature. DFT can also misrank two forms, as r²SCAN puts rutile above anatase, and hcp Co above bcc.", "The gap in r²SCAN is typically 20 to 30% too narrow, by our tests."], "caution": "Some of these results are doubtful; see the notes after them.", "structure": {"cell": {"a": 4.933, "b": 6.899, "c": 4.774}, "sites": [["Mg", "4c", 0.0576, 0.25, 0.4849], ["Si", "4a", 0, 0, 0], ["O", "4c", 0.466, 0.25, 0.6034], ["O", "8d", 0.2015, 0.5534, 0.6965]], "relaxed_in": "r²SCAN", "starting_structure": "a measured one from the Crystallography Open Database"}, "values": {"host_band_gap_eV": 7.93, "stable_charges": [1, -1], "further_charges_may_be_stable": true, "transition_levels": [{"charges": "+1/-1", "above_valence_band_eV": 7.07, "below_conduction_band_eV": 0.87}], "formation_energy_with_fermi_level_at_valence_band_top_eV": {"+1": -3.06, "0": 4.06, "-1": 11.07}, "formation_energy_with_fermi_level_in_mid_gap_eV": 0.91, "growth_for_these_energies": {"favours_the_defect": "most", "chemical_potentials_from_elements_at_0_K_eV": {"F": -5.08, "O": -4.53}, "in_equilibrium_with": ["the phases into which the crystal would decompose, in its place", "elemental Si", "solid SiO₂ from the Materials Project", "solid Mg₂SiO₄ from the Materials Project", "solid Mg₇Si₈O₂₂F₂ from the Materials Project"]}, "capture_of_a_carrier": {"charge_before": -1, "captures": "hole", "zero_phonon_line_eV": 7.02, "relaxation_energy_eV": 2.14, "mean_phonon_energy_meV": 80, "huang_rhys_factor": 26.6, "classical_barrier_to_nonradiative_capture_eV": 2.78, "emission_peak_if_radiative_eV": 4.88, "emission_width_at_300_K_eV": 1.02}}, "ground_state": {"method": "r²SCAN", "program": "our DFT code", "energy_above_hull_meV_per_atom": 201, "magnetic_order": "none"}, "notes_on_the_results": {"notes": ["Aligned by the mean electrostatic potential, HSE06's valence-band top lies 0.93 eV below r²SCAN's, and its conduction-band bottom 0.14 eV above r²SCAN's, whose gap is 6.87 eV with the supercell's settings. Unless it is said below, a deep level stays put while those edges move, so its depth changes by that edge's shift.", "The level (+1/−1) takes more than one electron at once, but there the charge 0 lies 0.05 eV higher, so near that a negative U isn't shown.", "At a charge of +1, it has 2 Si at 1.99 Å and 2 Mg at 2.04 to 2.16 Å, where O had 2 Si at 1.80 Å and 2 Mg at 2.02 to 2.09 Å. At a charge of −1, it has 1 Si at 1.70 Å and 2 Mg at 1.88 to 2.14 Å, where O had 2 Si at 1.80 Å and 2 Mg at 2.02 to 2.09 Å (of which 1 Si is now 2.50 Å away), and lies 0.7 Å off the site.", "These energies put the crystal 194 meV per atom above its competing phases of other formulas, so it is taken as level with them, which narrows the chemical potentials' range or fixes them.", "At a charge of −1 the defect can capture a hole from the valence-band top, which frees 7.02 eV. The atoms then move, by 2.5 amu^½ Å in mass-weighted distance, and give 2.14 eV to phonons, so the emission peaks at 4.88 eV. Of that relaxation, 0.55 eV is the correction for the cell's size, mostly for the ions' polarisation beyond it. The motion and its forces are only those within the cell. By the forces that set off that motion, the phonons' mean energy is 80 meV, and so the Huang–Rhys factor is 27. That makes the band 0.98 eV wide at half its height in the cold, and 1.02 eV at 300 K. The two states' parabolas cross 2.8 eV up, which is the classical barrier to capture without light. Any error in HSE06's gap passes into these energies. This capture is at the level (0/−1), 7.02 eV above the valence-band top and 0.92 eV below the conduction-band bottom. That isn't among the levels above, since the state at a charge of 0 misses being stable by 0.05 eV where it comes nearest. In that state, with one unpaired electron and 49% of the atoms' spin on one Si, it has 1 Si at 1.73 Å and 2 Mg at 1.94 to 2.13 Å, where O had 2 Si at 1.80 Å and 2 Mg at 2.02 to 2.09 Å (of which 1 Si is now 2.41 Å away), and lies 0.5 Å off the site. Stiff modes rule the phonons' mean energy, so the Huang–Rhys factor is a lower bound. The hole is taken from its band's edge, though by this method it first traps itself in this crystal, by 0.83 eV, which would lower the zero-phonon line by as much. In our tests in GaN, this method's emission peaks were 0.15 to 0.9 eV too low.", "F₂ and O₂ are taken as no richer than at 1000 K and 1 bar, and all else is at 0 K. With the Fermi level less than 3.06 eV above the valence-band top its energy is below zero, so it would form until it had pushed the Fermi level back. No growth is in equilibrium with so unstable a crystal. Its own atoms' chemical potentials are on average 0.19 eV higher than those that are used, and one element's may be many times that, which would shift the formation energies, but not the levels.", "Only the nearest neighbours are listed, so longer bonds may be left out. HSE06 often makes so wide a gap too narrow, by a few tenths of an eV or, in the widest, by over 2 eV, so levels may lie further from one edge or both than is given, and one just inside the true gap may be missed. The edges' error also passes into the formation energies of charged states, and of those with a shallow or localised carrier.", "The remaining notes are on the crystal's structure and ground state.", "The crystal lies 201 meV per atom above another structure of this formula, a measured one (COD 1548551) in space group P2_1/c."], "on_the_method": {"known_error": "Twenty donors' levels were 0.15 eV from measured ones on average, but the seven deeper than 0.1 eV were 0.4 off and the worst 1.4; formation energies were 0.5 eV off for Schottky and Frenkel pairs, nearly all in halides, and a like calculation of neutral oxygen vacancies was 0.8 eV off."}}, "run_times": {"this_property": ["Our DFT code, r²SCAN single point (20 atoms, 72 k-points): 11 s on 4 vCPUs (Intel Xeon).", "Our DFT code, HSE06 single point with band energies (20 atoms, 32 k-points, bands at 1 k-point): 34 s on 16 vCPUs (Intel Xeon).", "Our DFT code, r²SCAN single point with band energies (20 atoms, 108 k-points, bands at 4 k-points): 12 s on 4 vCPUs (Intel Xeon).", "Our DFT code, r²SCAN DFPT Γ-point phonons, permittivity and Born charges with their ground state (20 atoms, 72 k-points, further k-points of its own for the field's response): 28 s on 16 vCPUs (AMD EPYC).", "pydefect, finite-size charge corrections, 12 runs: 2 s each on 4 vCPUs (Intel Xeon), summing to 24 s.", "Its runs, timed or not, include those on the perfect crystal, and any on an element, but not those behind its hull of competing phases."]}}